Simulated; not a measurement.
{"step": "SiH(CH3)2* → SiHCH3* + CH3*", "face": "Ni(111)", "about": "Part of a network of reactions for the thermal atomic layer deposition of Ni on itself. The slab was cut from the crystal at rev-vdW-DF2's lattice (a = 3.497 Å), and is 6.1 Å thick, with its lowest 50% of atoms held. It's a magnet in rev-vdW-DF2, with up to 0.7 μB on an atom, and the learned potentials that proposed its structures take no spin. In rev-vdW-DF2's tests of this slab with Cl, CO and an adatom, a finer k-mesh than the energies' moved an energy of adsorption by up to 0.01 eV (0.8%), a wider cell (where the site was the same) by 0.007 eV (0.4%), and more held layers by 0.01 eV (0.6%), where the percentages are of those energies' mean size. r²SCAN+rVV10 makes the clean slab a stronger magnet than rev-vdW-DF2 does (0.81 μB an atom against 0.65), and can stand apart on it: counted from CH₄ and H₂, it puts a C atom 0.48 eV higher, against at most 0.13 on the pure metals without spin.", "method": "Plane-wave PAW DFT in our DFT code. rev-vdW-DF2 made the structures and vibrations, from starts that learned potentials proposed, and r²SCAN+rVV10, optB88-vdW and RPBE are single points on those structures. optB88-vdW is close kin to rev-vdW-DF2, so their agreement shows little, and RPBE has no dispersion, so it binds large fragments too weakly. A star marks what is adsorbed. Each fragment is alone in its cell on a clean face, where a film that grows is crowded and rough. Energies are electronic, with no zero-point energy unless they say so. The slab is Ni64, with its lowest 32 atoms held, in a cell of 0.85 nm² by 22.5 Å, with a dipole correction. Its k-mesh is 2×2 shifted for structures and 3×3 shifted for energies, which are extrapolated from a Gaussian smearing of 0.2 eV. Each energy had a search for lower electronic states. rev-vdW-DF2's also tested for a magnet, and the other methods have spin only where it found one. Wavenumbers are with the slab held still, so by the reduced mass the stretch of a bond to one of its atoms is too low, by up to about half where that atom is much the lighter. Reactants and products are each at their lowest found, and apart, from runs that aren't among those timed here. Atoms count as bonded within 1.22 times the sum of their covalent radii plus 0.1 Å, and hollows of different stacking aren't told apart.", "search": "The learned potential PET-MAD began 18 scans and 40 guesses with the bonds half made, and refined the lowest, which it also tried at 24 other places. Another learned potential climbed from 32 copies of the lowest tops. DFT tried 2 of the lowest paths, and a lower one may exist. Moves between sites and conformers are taken to be faster than the step. One calculator jumped between all these structures, which is the likely cause of any warning on its trajectory's energy.", "known_errors": ["Against 15 barriers of small molecules on Ru, Rh, Ir and NiAl, derived from measurements (three are those of functionals that match molecular beams, one of them RPBE), the mean absolute error was 0.41 eV (46% of the mean size) in rev-vdW-DF2, 0.50 (55%) in r²SCAN+rVV10, 0.35 (39%) in optB88-vdW and 0.16 (18%) in RPBE. On average rev-vdW-DF2 put the 7 from the gas 0.56 eV (77%) too low, the 5 splittings on the surface 0.29 eV (31%) too low and the 3 recombinations 0.28 eV (22%) too high. In rev-vdW-DF2, 29 differences between them of over 0.2 eV (0.87 on average) were 58% off, and 86% had the right sign. So rev-vdW-DF2 missed our pass mark (0.2 eV and 25%, with differences under 50% off and 85% right in sign). RPBE met it. Trends between faces are barely tested. No measured case had a halogen, a precursor or a large ligand, or was on Mo or a silicide.", "A random 162 steps were searched again on PET-MAD alone, about three times as hard and from another seed. In rev-vdW-DF2 its top was over 0.1 eV lower (about 14% of a typical barrier) in 24, and that much higher in 11. Only 10 of the lower ones were converged saddles that lead to the products, and those were at most 0.5 eV lower.", "As a test of the program alone, VASP made r²SCAN+rVV10 single points on the same structures for 1099 steps of smaller fragments without spin. Its barriers differed from our DFT code's by a mean 0.004 eV (0.6% of their mean size), and by at most 0.03."], "outcome": "The top is a saddle that was converged on DFT's forces, with a negative curvature along its mode. DFT relaxations from its two sides gave the structures before and after it. Those could stop at 0.05 eV/Å, so either may be a shelf and no true minimum.", "top_above_the_reactants_eV": {"rev-vdW-DF2": 0.58, "r²SCAN+rVV10": 0.62, "optB88-vdW": 0.65, "RPBE": 0.77, "range": "0.19 eV, 29% of their mean size (0.07 eV without RPBE)"}, "reaction_energy_eV": {"rev-vdW-DF2": -0.02, "r²SCAN+rVV10": -0.04, "optB88-vdW": 0.11, "RPBE": 0.24, "range": "0.28 eV, 273% of their mean size (0.15 eV without RPBE)", "signs": "differ"}, "rates": {"about": "By transition-state theory, at kT/h over the highest in free energy of the top and the two sides, with no tunnelling, diffusion or count of equivalent paths. Where two fragments meet, a constant is per site, and is to be multiplied by both coverages. The adsorbate's atoms vibrate harmonically on a rigid slab, with imaginary modes and those under 50 cm⁻¹ raised to that, which understates the entropy of what is loosely bound.", "°C": [200, 300, 400], "forward": {"rev-vdW-DF2_zero_point_change_to_the_top_eV": -0.03, "rev-vdW-DF2_prefactor_over_the_top_at_300_°C_per_s": "1.1e+12", "log10_rate_constant_per_s": {"rev-vdW-DF2": [6.1, 7.2, 7.9], "r²SCAN+rVV10": [5.7, 6.8, 7.6], "optB88-vdW": [5.3, 6.5, 7.3], "RPBE": [4.1, 5.5, 6.5], "range": [2.0, 1.7, 1.4], "range_without_RPBE": [0.8, 0.7, 0.6]}}, "backward": {"rev-vdW-DF2_zero_point_change_to_the_top_eV": 0.05, "rev-vdW-DF2_prefactor_over_the_top_at_300_°C_per_s": "3.9e+12", "log10_rate_constant_per_s": {"rev-vdW-DF2": [5.7, 6.9, 7.7], "r²SCAN+rVV10": [5.1, 6.4, 7.3], "optB88-vdW": [6.3, 7.4, 8.2], "RPBE": [6.5, 7.5, 8.3], "range": [1.4, 1.1, 1.0], "range_without_RPBE": [1.2, 1.0, 0.9]}}}, "in_rev-vdW-DF2": {"apart": {"SiH(CH3)2*": "Si to 2 Ni; H to 1 Ni", "CH3*": "C to 3 Ni", "SiHCH3*": "Si to 3 Ni; H to 1 Ni"}, "along_the_path": {"before": {"eV_against_the_top_on_the_structures_mesh": -0.58, "parting_C1–Si5_Å": 1.89, "bonded": "Si to 3 Ni; H to 1 Ni"}, "top": {"eV_against_the_top_on_the_structures_mesh": 0.0, "parting_C1–Si5_Å": 2.39, "bonded": "C to 1 Ni; Si to 3 Ni; H to 1 Ni"}, "after": {"eV_against_the_top_on_the_structures_mesh": -0.17, "parting_C1–Si5_Å": 2.99, "bonded": "C to 2 Ni; H to 1 Ni (×2); Si to 3 Ni"}}, "at_the_top": {"bonds_to_the_slab_Å": {"C1–Ni(s)": [2.05], "Si5–Ni(s)": [2.17, 2.21, 2.22], "H6–Ni(s)": [1.56]}, "own_bonds_Å": {"C1–Si5": 2.39, "Si5–H6": 1.76, "Si5–C7": 1.87}, "bader_charge_e": 0.33, "bader_charges_e": {"C1": -0.33, "Si5": 1.64, "C7": -0.72}, "work_function_eV": {"clean": 5.33, "with_it": 4.33}, "d_band_centre_of_the_bonded_atoms_when_clean_eV": -1.46, "moment_of_the_cell_μB": {"clean": 41.45, "with_it": 40.06}, "largest_move_of_a_slab_atom_Å": 0.25, "wavenumbers_cm-1": "155i 86 111 129 152 198 229 235 306 387 408 619 699 706 729 771 850 1194 1226 1353 1374 1396 1399 1619 2715 2917 2946 2996 3029 3033", "structure_Å": "C1 0.00 0.00 2.15; H2 0.59 -0.71 2.74; H3 -0.80 0.43 2.77; H4 0.68 0.87 1.97; Si5 -1.75 -1.56 1.69; H6 -3.10 -0.43 1.63; C7 -1.88 -2.07 3.49; H8 -2.01 -1.20 4.16; H9 -0.98 -2.62 3.79; H10 -2.75 -2.73 3.59; Ni(s) -0.35 -0.64 0.24; Ni(s) -2.96 -0.64 0.09; Ni(s) -1.65 -2.89 -0.02"}}, "run_times": ["a search for a fragment's poses with the learned potential PET-MAD (74 atoms): 755 s on 16 vCPUs (Intel Xeon).", "a search for a step's saddles with the learned potential PET-MAD (74 atoms): 789 s on 16 vCPUs (AMD EPYC).", "rev-vdW-DF2 search for a saddle and its ends in our DFT code, with the learned potential PET-MAD choosing the steps (74 atoms): 1,869 s on 16 vCPUs (Intel Xeon).", "rev-vdW-DF2 relaxation of a slab in our DFT code (64 atoms): 78 s on 16 vCPUs (AMD EPYC).", "rev-vdW-DF2 single point on a slab in our DFT code, with a search for lower electronic states, 3 runs (64 to 74 atoms): 145 to 321 s each on 16 vCPUs (AMD EPYC, Intel Xeon).", "r²SCAN+rVV10 single point on a slab in our DFT code, with a search for lower electronic states, 2 runs (64 to 74 atoms): 398 to 550 s each on 16 vCPUs (AMD EPYC, Intel Xeon).", "optB88-vdW single point on a slab in our DFT code, with a search for lower electronic states, 2 runs (64 to 74 atoms): 158 to 161 s each on 16 vCPUs (AMD EPYC).", "RPBE single point on a slab in our DFT code, with a search for lower electronic states, 2 runs (64 to 74 atoms): 115 to 316 s each on 16 vCPUs (AMD EPYC, Intel Xeon).", "searches for saddles and their ends with a learned potential, and not DFT (74 atoms): 17 s on one shared H100.", "rev-vdW-DF2 force constants of an adsorbate by finite differences in our DFT code, 2 runs (74 atoms): 696 to 714 s each on 16 vCPUs (AMD EPYC)."]}